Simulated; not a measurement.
{"formula": "BaSiO3", "space_group": "C2/c", "property": "Seebeck coefficient against doping and temperature", "of": {"carriers": "electrons"}, "method": {"name": "Boltzmann equation at a constant relaxation time, on HSE06's bands with spin–orbit coupling, as our own script fitted them to its levels and r²SCAN's", "program": "The DFT code and BoltzTraP2 26.3.1", "known_error": "In our only tests with gaps over 1 eV in r²SCAN, on three oxides and TiCoSb, whose gaps reach 2.2 eV, it fell short of all 14 measured coefficients, typically by a third. Our checks add no k-points between the lines that a note describes, so a value can occasionally be off by several times what they show, above all where many bands cross near an edge, as in a supercell."}, "notes": ["Each mass is that of one parabolic band with as many electrons and the same conductivity or Seebeck coefficient.", "The values without an axis are for grains of all orientations side by side. In so low a symmetry the axes are the conductivity's principal ones, which are found anew at each doping and temperature.", "While one sign of carrier conducts, the coefficient depends on how the relaxation time changes with energy, and not on its length. The second set of values has scattering in proportion to the density of states, which in doped crystals missed measurements by more, nearly always falling short, and sometimes had the wrong sign.", "The highest power factor is sought among the dopings of 10¹⁷ to 10²¹ per cm³ that give the coefficient the carriers' own sign, and leave the Fermi level within 0.5 eV of the gap.", "Doping only moves the Fermi level in the static crystal's bands, which is crude at 10²¹ per cm³. Phonon drag and polarons are left out, and whether the crystal can be so doped or so heated isn't calculated.", "The remaining notes are on the crystal's structure and ground state.", "The gap in r²SCAN is typically 20 to 30% too narrow, by our tests."], "caution": "Some of these results are doubtful; see the notes after them.", "values": {"net_doping_per_cm3": [1e+18, 1e+19, 1e+20, 1e+21], "seebeck_coefficient_microvolt_per_K": {"300 K": [-396, -206, -64, null], "600 K": [-485, -290, -118, null], "900 K": [-538, -342, -159, null]}, "seebeck_coefficient_with_scattering_by_density_of_states_microvolt_per_K": {"300 K": [-352, -166, -41, null], "600 K": [-439, -245, -82, null], "900 K": [-489, -293, -116, null]}, "seebeck_coefficient_by_axis_microvolt_per_K": {"best conducting": {"300 K": [-396, -206, -64, null], "600 K": [-486, -290, -118, null], "900 K": [-539, -342, -159, null]}, "second": {"300 K": [-396, -206, -64, null], "600 K": [-486, -290, -118, null], "900 K": [-539, -342, -159, null]}, "third": {"300 K": [-396, -206, -64, null], "600 K": [-485, -290, -118, null], "900 K": [-538, -341, -157, null]}}, "conductivity_over_relaxation_time_1e18_per_ohm_m_s": {"300 K": [0.059, 0.59, 5.7, null], "600 K": [0.058, 0.58, 5.6, null], "900 K": [0.056, 0.56, 5.4, null]}, "conductivity_over_relaxation_time_by_axis_1e18_per_ohm_m_s": {"best conducting": {"300 K": [0.061, 0.61, 5.9, null], "600 K": [0.06, 0.59, 5.7, null], "900 K": [0.058, 0.58, 5.6, null]}, "second": {"300 K": [0.061, 0.61, 5.8, null], "600 K": [0.06, 0.59, 5.7, null], "900 K": [0.058, 0.58, 5.6, null]}, "third": {"300 K": [0.056, 0.56, 5.3, null], "600 K": [0.054, 0.54, 5.2, null], "900 K": [0.053, 0.53, 5.1, null]}}, "fermi_level_above_the_conduction_band_bottom_eV": {"300 K": [-0.05, 0.02, 0.16, null], "600 K": [-0.16, -0.04, 0.15, null], "900 K": [-0.29, -0.11, 0.12, null]}, "conductivity_mass_in_electron_masses": {"300 K": [0.47, 0.48, 0.5, null], "600 K": [0.49, 0.49, 0.51, null], "900 K": [0.5, 0.5, 0.52, null]}, "seebeck_mass_in_electron_masses": {"300 K": [0.47, 0.47, 0.47, null], "600 K": [0.47, 0.47, 0.47, null], "900 K": [0.47, 0.47, 0.48, null]}, "highest_power_factor_over_relaxation_time_1e10_W_per_m_K2_s": {"300 K": 2.8, "600 K": 7.8, "900 K": 14}, "doping_at_that_power_factor_per_cm3": {"300 K": 3e+19, "600 K": 8e+19, "900 K": 1e+20}, "seebeck_coefficient_at_that_power_factor_microvolt_per_K": {"300 K": -134, "600 K": -135, "900 K": -138}, "gap_of_these_bands_eV": 6.28}, "structure": {"cell": {"a": 12.977, "b": 7.513, "c": 11.343, "beta": 111.82}, "sites": [["Ba", "4c", 0.25, 0.25, 0], ["Ba", "8f", 0.0879, 0.2376, 0.4991], ["Si", "4e", 0, 0.8208, 0.25], ["Si", "8f", 0.1188, 0.463, 0.2466], ["O", "4e", 0, 0.3796, 0.25], ["O", "8f", 0.0448, 0.0763, 0.8826], ["O", "8f", 0.101, 0.316, 0.748], ["O", "8f", 0.125, 0.4121, 0.1128], ["O", "8f", 0.2145, 0.4122, 0.379]], "relaxed_in": "r²SCAN", "starting_structure": "a calculated one from the Alexandria database"}, "ground_state": {"method": "r²SCAN", "program": "dft", "energy_above_hull_meV_per_atom": 0, "magnetic_order": "none"}, "notes_on_the_results": {"notes": ["The bands are r²SCAN's, corrected by a fit to HSE06's own levels at 36 k-points. Near the edges the fit misses a point that is left out of it by about 1 meV, on average.", "The bands have a gap of 6.28 eV, against a gap of 5.20 eV in r²SCAN with spin–orbit coupling.", "Within 0.3 eV of their bottom, the conduction bands have minima at Γ (one valley).", "The sums count the calculated bands' states within 1.2 eV of the band edges, with BoltzTraP2's limit on the Fermi function's argument (fd._FD_XMAX) set to 60. For the second set, our script finds the mean squared velocity at each energy in bins of 0.005 meV, on up to eight randomly shifted k-meshes.", "BoltzTraP2 interpolated the bands from 299 k-points that symmetry leaves distinct, and misses further points near the edges by about 1 meV. The crystal's lattice planes lie up to 10.5 Å apart, so each k-point near a band edge was put on a line of 12 across the zone, at right angles to those planes. As a check, the sums were repeated with lines of half as many, and with a Fourier series that is smoother from one line to the next, each time with other random shifts. That changes the given tables of Seebeck coefficients and conductivities by 5% or less, with a coefficient's size taken as at least 86 μV/K and at most 500.", "A null Seebeck coefficient at one doping is where the Fermi level would lie over 0.5 eV beyond the gap, which wasn't calculated."]}, "run_times": {"this_property": ["r²SCAN+SOC single point with band energies, 4 runs (30 atoms, 18 k-points): from 17 s (bands at 6 k-points) to 92 s (bands at 78 k-points) on 16 vCPUs (AMD EPYC), summing to 3.2 min.", "Gaussian-process model of a hybrid's correction to the bands, 3 runs: 1 to 2 s each on 4 vCPUs (AMD EPYC), summing to 5 s.", "HSE06+SOC single point with band energies, 5 runs (30 atoms, 15 k-points, bands at 6 k-points, light settings): 1.8 to 2.0 min each on 32 vCPUs (AMD EPYC), summing to 9.4 min.", "r²SCAN+SOC single point with band energies, 3 runs (30 atoms, 18 k-points): from 78 s (bands at 65 k-points) to 2.6 min (bands at 66 k-points) on 16 vCPUs (Intel Xeon), summing to 6.4 min.", "BoltzTraP2, band interpolation and Boltzmann transport, 3 runs (30 atoms, 21 bands): from 34 s to 34 s (both of those: 299 irreducible k-points) on 4 vCPUs (AMD EPYC), summing to 1.7 min.", "BoltzTraP2, band interpolation and search for valleys (30 atoms, 21 bands, 108 irreducible k-points): 5 s on 4 vCPUs (AMD EPYC).", "Together these used 7.7 vCPU-hours."]}}